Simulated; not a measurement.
{"formula": "CaSnP4O12", "space_group": "C2/c", "property": "orbital make-up of the electronic states", "method": {"name": "r²SCAN, with Löwdin's projections of the states", "program": "our DFT code", "known_error": "In our tests on 61 crystals, our DFT code and VASP agreed within 0.05 eV on a centre and 1 point on a share nine times in ten, but another choice of orbitals often changes a share by 10 to 60% of itself, and typically moves a centre by 0.1 eV, or by 0.3 for an early metal's d and 0.7 for a metal's p."}, "notes": ["Our DFT code projects the states on free atoms' orbitals, made orthogonal by Löwdin's method, and our own script averages over energy, so counts and shares are approximate.", "A shell's centre is the mean energy of the middle 80% of its filled states, over all its element's atoms, and its marks are the means around their 10% and 90% points. Its count includes its share of the bonds, so a formally empty shell has one too.", "Energies are from the valence-band top, and states are counted down to −12 eV, or −17 for Sn 5s. A shell may have gaps between its marks, so its centre is a mean and needn't be a level. Weight in a distant band can pull a mark far out, and the centre too.", "The shares of the highest filled and the lowest empty state are means over any states that are degenerate with them. Those within 0.3 eV can differ, since a flatter band nearby can outweigh that state.", "The rest of the states lies in shells that aren't named, such as most elements' outer s, or in no orbital, as between the atoms. Most metals' empty p shells aren't projected on, so their neighbours' counts and shares take in part of that weight.", "The empty d shell of Ca is projected on for the shares, and not for the counts.", "The d shell of Ca is wide enough to take in part of the neighbours' states, so its weight in the filled states can be too high.", "These states are calculated without spin–orbit coupling, which would split Sn 5p.", "The remaining notes are on the crystal's structure and ground state.", "The gap in r²SCAN is typically 20 to 30% too narrow, by our tests.", "With spin–orbit coupling a gap in r²SCAN is usually too narrow, so it needn't be nearer the real one than the gap without."], "caution": "Some of these results are doubtful; see the notes after them.", "structure": {"cell": {"a": 12.969, "b": 8.772, "c": 11.064, "beta": 120.56}, "sites": [["Ca", "4e", 0, 0.5277, 0.25], ["Sn", "4c", 0.25, 0.25, 0], ["P", "8f", 0.005, 0.231, 0.4782], ["P", "8f", 0.184, 0.0057, 0.68], ["O", "8f", 0.0321, 0.2687, 0.9164], ["O", "8f", 0.0429, 0.3561, 0.4205], ["O", "8f", 0.1022, 0.1425, 0.1523], ["O", "8f", 0.1069, 0.1029, 0.5397], ["O", "8f", 0.2065, 0.4554, 0.8232], ["O", "8f", 0.1998, 0.0846, 0.8061]], "relaxed_in": "r²SCAN", "starting_structure": "a calculated one from the Materials Project"}, "values": {"filled_shells": {"Sn 5s": {"electrons_per_atom": 1.9, "centre_eV": -3.29, "lower_mark_eV": -8.1, "upper_mark_eV": -0.1}, "Sn 5p": {"electrons_per_atom": 0.8, "centre_eV": -5.27, "lower_mark_eV": -7.3, "upper_mark_eV": -2.6}, "P 3p": {"electrons_per_atom": 1.1, "centre_eV": -6.81, "lower_mark_eV": -11.0, "upper_mark_eV": -3.1}, "O 2p": {"electrons_per_atom": 4.9, "centre_eV": -4.19, "lower_mark_eV": -8.0, "upper_mark_eV": -2.0}}, "shares_within_0.3_eV_of_the_valence_band_top_percent": {"O 2p": 46, "Sn 5s": 44, "P 3p": 2, "the rest": 8}, "shares_within_0.3_eV_of_the_conduction_band_bottom_percent": {"Sn 5p": 65, "O 2p": 9, "P 3p": 4, "Ca 3d": 3, "the rest": 19}, "shares_of_the_highest_filled_state_percent": {"O 2p": 47, "Sn 5s": 45, "P 3p": 1, "the rest": 6}, "shares_of_the_lowest_empty_state_percent": {"Sn 5p": 70, "O 2p": 8, "P 3p": 2, "Ca 3d": 1, "the rest": 19}}, "ground_state": {"method": "r²SCAN", "program": "our DFT code", "energy_above_hull_meV_per_atom": 56, "magnetic_order": "none"}, "notes_on_the_results": {"notes": ["What a shell has below the lowest energy that is counted, as in the 2s bands of N, O and F, is left out, so its count can be short. That limit may run through a band here, so the marks and centres of P 3p may depend on it.", "The remaining notes are on the crystal's structure and ground state.", "The crystal's relaxation moved far from the starting structure."]}, "run_times": {"this_property": ["Our DFT code, r²SCAN single point with density of states, 2 runs (36 atoms, 4×4×4 k-mesh, 9×9×9 k-mesh for the density of states): 2.3 to 2.4 min each on 16 vCPUs (AMD EPYC).", "Of these, the runs added for the analysis of the shells (methods run: r²SCAN) used 38 vCPU-minutes.", "Of these, the runs added for the analysis of the band edges (methods run: r²SCAN) used 36 vCPU-minutes.", "A calculation may also rest on runs that weren't added for it."]}}